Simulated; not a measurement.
{"formula": "BaPd2InSn", "space_group": "P4/nmm", "property": "Bader charges", "method": {"name": "r²SCAN, with Bader's analysis of the density", "program": "our DFT code", "known_error": "In our tests on over 100 crystals, our DFT code's and VASP's mean charges of an element differed by 0.01 e in the median, and by about 0.3 e at most, in perchlorates, where our DFT code's match a calculation with all the electrons."}, "notes": ["Sites are numbered by element in the order of the structure's list, and are given only where an element's atoms differ by 0.05 e or more.", "A Bader charge is not an oxidation state: in a salt it's usually smaller, and in an alloy it also counts how the atoms share the space.", "Our own script averages the atoms' charges, and gives any maximum of the density on a bond between two like atoms of a non-metal or metalloid to those atoms.", "Electrons between the atoms, as in an electride, count as an atom's unless the density has a maximum there.", "The values leave out spin–orbit coupling."], "structure": {"origin_choice": 2, "cell": {"a": 4.765, "c": 10.845}, "sites": [["Ba", "2c", 0.25, 0.25, 0.2433], ["Pd", "2a", 0.75, 0.25, 0], ["Pd", "2c", 0.25, 0.25, 0.6322], ["In", "2b", 0.75, 0.25, 0.5], ["Sn", "2c", 0.25, 0.25, 0.8838]], "relaxed_in": "r²SCAN", "starting_structure": "a calculated one from the Open Quantum Materials Database"}, "values": {"mean_charges_e": {"Ba": 1.29, "Pd": -0.85, "In": 0.22, "Sn": 0.18}, "charges_of_unlike_sites_e": {"Pd1": -0.73, "Pd2": -0.96}, "mean_basin_volumes_Å3": {"Ba": 26.5, "Pd": 24.6, "In": 23.4, "Sn": 24.0}}, "ground_state": {"method": "r²SCAN", "program": "our DFT code", "energy_above_hull_meV_per_atom": 6, "magnetic_order": "none"}, "run_times": {"this_property": ["Our DFT code, r²SCAN single point with Bader charges (10 atoms, 384 k-points): 34 s on 4 vCPUs (AMD EPYC)."]}}